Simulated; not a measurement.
{"series": "The Zr adatom on Zr3Al (L12)", "what_changes": "the face", "about": "These values are gathered from the members' own records, and the series may have further members that aren't given here. A pair of members is compared in the methods that have both. The methods disagree on it if two put it in opposite orders, each by more than any stated margin, and it's otherwise too close to tell if one is within that margin. Signs are counted likewise. A percentage is null where the mean size is within the margin. Agreement between methods doesn't show that they're right.", "quantities": [{"quantity": "its migration barrier in the easiest direction, in eV", "methods_and_checks": ["Plane-wave DFT, on the structures of each member's meta-GGA, which began from a learned potential's search. PBEsol and RPBE are single points. A migration barrier is the highest saddle of the lowest route found on which the defect advances without end, over the lowest form that has the same atoms, which needn't lie on that route. The faces are bare and relaxed, and are ideal cuts unless a note says otherwise. A plane's energy here is the mean of an ideal cut's two sides, so a single face of another plane can be lower. This method missed its lab check. The main method differed from 11 measured barriers of a metal's own adatom, on faces of Al, Cu, Ir, Rh and W, by 22% on average (9 too high), and gave no value for 1 more. Our limit for passing is 20%. Vacancies, formation energies and compounds' faces are unchecked."], "members": [{"member": "(100)", "note": "Its cell has 80 sites. In r²SCAN the Zr adatom on (100) rests at 0 K as Zr on Al's site and Al adatom, which is 0.19 eV lower, and its barrier counts from there. From the route's own lowest form its barrier is 0.75 eV in r²SCAN. Its face's top atoms have shifted, to a form that DFT puts under the ideal cut. Some of its structures, but not all, have moments on the slab's held underside, and their magnetism lowers them by up to 0.09 eV in r²SCAN. So that much of its energies' differences may not be the defect's own. The search found other magnetic states, lower by up to 0.18 eV in r²SCAN. Their energies are used, but their structures weren't relaxed again. r²SCAN tends to overstate metals' magnetism.", "r²SCAN": 0.94, "PBEsol": 1.05, "RPBE": 1.12}, {"member": "(110)"}, {"member": "(111)"}]}, {"quantity": "its activation energy in the easiest direction, with its effective formation from the bulk at the exact composition, in eV", "methods_and_checks": ["Plane-wave DFT, on the structures of each member's meta-GGA, which began from a learned potential's search. PBEsol and RPBE are single points. A migration barrier is the highest saddle of the lowest route found on which the defect advances without end, over the lowest form that has the same atoms, which needn't lie on that route. The faces are bare and relaxed, and are ideal cuts unless a note says otherwise. A plane's energy here is the mean of an ideal cut's two sides, so a single face of another plane can be lower. This method missed its lab check. The main method differed from 11 measured barriers of a metal's own adatom, on faces of Al, Cu, Ir, Rh and W, by 22% on average (9 too high), and gave no value for 1 more. Our limit for passing is 20%. Vacancies, formation energies and compounds' faces are unchecked."], "members": [{"member": "(100)", "note": "Its cell has 80 sites. In r²SCAN the Zr adatom on (100) rests at 0 K as Zr on Al's site and Al adatom, which is 0.19 eV lower, and its barrier counts from there. From the route's own lowest form its barrier is 0.75 eV in r²SCAN. Its face's top atoms have shifted, to a form that DFT puts under the ideal cut. Some of its structures, but not all, have moments on the slab's held underside, and their magnetism lowers them by up to 0.09 eV in r²SCAN. So that much of its energies' differences may not be the defect's own. The search found other magnetic states, lower by up to 0.18 eV in r²SCAN. Their energies are used, but their structures weren't relaxed again. r²SCAN tends to overstate metals' magnetism.", "r²SCAN": 2.23, "PBEsol": 2.41, "RPBE": 2.3}, {"member": "(110)"}, {"member": "(111)"}]}]}